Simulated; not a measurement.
{"formula": "BiSbO4", "space_group": "C2/c", "property": "relaxed structure and ground state", "method": {"name": "revTPSS", "program": "VASP 6.6.1", "in_general": "The crystal is relaxed with density functional theory in VASP, a plane-wave PAW code, using revTPSS, a meta-GGA functional, with spin. DFT starts from a learned potential's guess (PET-MAD or PET-OMat) where that lies near the starting structure, and from the starting structure too where the guess goes far. A few collinear magnetic orders are tried wherever a moment survives, and the relaxation keeps the starting symmetry unless such an order lowers it. All this is at 0 K, for perfectly ordered crystals, without zero-point energy, spin–orbit coupling, a Hubbard U or long-range dispersion forces. VASP gives the energies, forces and stresses, and our own optimiser moves the atoms and the cell, with the stress corrected for the finite cutoff.", "caveats": ["Spin–orbit coupling, which is left out, may narrow this gap. In our tests on 266 insulators with bismuth, pooled over methods from PBE and r²SCAN to hybrids and G₀W₀, it took 0.45 eV off the gap in the median, and up to 1.7.", "In our tests this functional took one or more elements, which it isn't run on, to energies that seem too low by over 0.1 eV per atom. A compound could do the same."]}, "structure": {"cell": {"a": 12.034, "b": 4.943, "c": 5.492, "beta": 106.06}, "sites": [["Bi", "4e", 0, 0.2462, 0.25], ["Sb", "4c", 0.25, 0.25, 0], ["O", "8f", 0.0954, 0.0935, 0.9629], ["O", "8f", 0.1851, 0.4498, 0.6704]], "relaxed_in": "revTPSS", "starting_structure": "a measured one from the Crystallography Open Database", "before_relaxation": {"space_group": "C2/c", "cell": {"a": 12.029, "b": 4.878, "c": 5.452, "beta": 105.29}, "sites": [["Bi", "4e", 0, 0.2375, 0.25], ["Sb", "4c", 0.25, 0.25, 0], ["O", "8f", 0.095, 0.091, 0.966], ["O", "8f", 0.188, 0.458, 0.678]]}}, "values": {"volume_Å3_per_atom": 13.08, "density_g_per_cm3": 8.35, "formation_energy_eV_per_atom": -1.423, "band_gap_eV": 2.94, "least_direct_gap_eV": 3.01, "magnetic_order": "none"}, "measured": ["Measured at 293 K: a = 12.029 Å, b = 4.878 Å, c = 5.452 Å and β = 105.29° (Acta Chemica Scandinavica, 1995; COD 1558107). The relaxed volume is 1.7% larger. In the measured cell, the relaxed fractional coordinates put every atom within 0.07 Å of its measured place."], "notes_on_the_results": {"notes": ["Relaxed BiSbO₄: space group C2/c, 12 atoms in the primitive cell, 13.08 Å³ per atom, 8.35 g/cm³", "Neighbours: Bi has 8 O (4 at 2.18 to 2.32 and 4 at 2.82 to 2.91 Å). Sb has 6 O (2 at 1.97 and 4 at 2.02 Å) [SbO₆ octahedron, angles 82 to 98°]. O1 has 1 Sb at 1.97 Å and 2 Bi at 2.18 and 2.32 Å. O2 has 2 Sb at 2.02 Å (132° apart) and 2 Bi at 2.82 and 2.91 Å. The shortest Bi–Sb distance is 3.64 Å, Bi–Bi 3.67 Å and Sb–Sb 3.69 Å.", "Formation energy: −1.423 eV per atom, from rhombohedral Bi (space group R-3m), rhombohedral Sb (space group R-3m) and O₂ molecules.", "Magnetism: no moments survive from a start with parallel spins.", "Band gap (revTPSS): 2.94 eV, indirect, from a point near k = (0, 0.09, 0) to the zone-boundary point k = (1, 0, 0). The least direct gap is 3.01 eV, at a point near k = (0.59, 0, 0.04). Spin–orbit coupling, which is left out, may narrow this gap. In our tests on 266 insulators with bismuth, pooled over methods from PBE and r²SCAN to hybrids and G₀W₀, it took 0.45 eV off the gap in the median, and up to 1.7. Here k is in the reciprocal axes of the conventional cell."]}, "run_times": {"this_calculation": ["VASP, revTPSS single point, 2 runs (12 atoms): 2.7 min (36 k-points, spin-polarised, light settings) and 5.1 min (128 k-points) on 4 vCPUs.", "The learned potential PET-OMat, finite-difference Hessian to precondition DFT's relaxation (12 atoms): 10 s on 4 vCPUs (AMD EPYC).", "VASP, revTPSS relaxation (12 atoms, 36 k-points, 4 steps): 2.0 min on 16 vCPUs (AMD EPYC).", "VASP, revTPSS single point with band energies (12 atoms, 60 k-points, bands at 161 k-points): 13 min on 16 vCPUs (Intel Xeon).", "Together these used 4.6 vCPU-hours."]}}